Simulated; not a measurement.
{"formula": "SrMgAsF", "space_group": "P4/nmm", "property": "elastic stiffness", "method": {"name": "r²SCAN, from the stresses under strains of about 1% with the atoms relaxed, at 0 K", "program": "dft", "known_error": "In our tests of r²SCAN on semiconductors and insulators without moments, the bulk modulus was typically 6% from the measured one (167 crystals), and the shear modulus 4%, mostly too high (57)."}, "notes": ["The constants are the independent ones, in Voigt's notation, with x along a and y in the plane of a and b.", "The first three moduli are a polycrystal's, as Hill's means of Reuss's and Voigt's bounds, and they give the sound speeds and the Debye temperature. The hydrostatic bulk modulus is a single crystal's, in the limit of zero pressure. The minimum conductivity is Cahill's estimate of what vibrations alone would carry in the same solid fully disordered, at high temperature, and isn't the crystal's.", "An elastically stable crystal can still have unstable vibrations.", "The remaining notes are on the crystal's structure and ground state.", "The gap in r²SCAN is typically 20 to 30% too narrow, by our tests."], "values": {"bulk_modulus_GPa": 52.7, "shear_modulus_GPa": 31.9, "young_modulus_GPa": 79.6, "poisson_ratio": 0.25, "elastically_stable": true, "elastic_constants_GPa": {"C11": 118, "C12": 17.2, "C13": 33.8, "C33": 73.2, "C44": 28.9, "C66": 31.9}, "density_g_per_cm3": 4.11, "hydrostatic_bulk_modulus_GPa": 52.1, "bulk_modulus_bounds_GPa": [52.1, 53.3], "shear_modulus_bounds_GPa": [30.8, 32.9], "universal_anisotropy_index": 0.37, "bulk_over_shear_modulus": 1.65, "young_moduli_along_x_y_z_GPa": [103, 103, 56.3], "linear_compressibilities_along_x_y_z_per_TPa": [5.16, 5.16, 8.89], "longitudinal_sound_speed_km_per_s": 4.81, "transverse_sound_speed_km_per_s": 2.78, "mean_sound_speed_km_per_s": 3.09, "debye_temperature_K": 335, "minimum_lattice_thermal_conductivity_W_per_m_K": 0.76}, "structure": {"origin_choice": 2, "cell": {"a": 4.261, "c": 9.153}, "sites": [["Sr", "2c", 0.25, 0.25, 0.3567], ["Mg", "2a", 0.75, 0.25, 0], ["As", "2c", 0.25, 0.25, 0.8263], ["F", "2b", 0.75, 0.25, 0.5]], "relaxed_in": "r²SCAN", "starting_structure": "a calculated one, made by putting other elements into a structure from the Materials Project or the Crystallography Open Database and relaxing it with the learned potential PET-OMat"}, "ground_state": {"method": "r²SCAN", "program": "dft", "energy_above_hull_meV_per_atom": 19, "magnetic_order": "none"}, "run_times": {"this_property": ["r²SCAN relaxation in a fixed cell for the elastic constants, 5 runs (8 atoms, 100 k-points): from 9 s (1 step) to 23 s (4 steps) on 4 vCPUs (AMD EPYC), summing to 86 s."]}}